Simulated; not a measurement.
{"formula": "CaGe4O9", "space_group": "C2", "property": "electronic permittivity and Born charges", "method": {"name": "HSE06 perturbation theory, with the ions held, on the structure from r²SCAN", "program": "dft", "known_error": "In our tests of HSE06 on 19 crystals without moments, the electronic permittivity was typically 2% from the measured one, and at worst 35% too low."}, "notes": ["Those differ slightly, which adds to the error of any difference between the runs, and can by itself fail a check.", "The indices and the reflectance, at normal incidence, hold well below the gap and above the vibrations, and the polarisability is by Clausius and Mossotti's relation. A single permittivity is a mean over directions, and the single index and the reflectance follow from the mean electronic permittivity. The principal indices are listed lowest first, and the birefringence is their spread.", "Tensors have x along a and y in the plane of a and b, and a Born tensor is that of the atom at its site's listed position, with a row for each direction of the field. An element's sites are numbered in the structure's order.", "The structure's stability wasn't tested in HSE06.", "The remaining notes are on the crystal's structure and ground state.", "The gap in r²SCAN is typically 20 to 30% too narrow, by our tests."], "caution": "Some of these results are doubtful; see the notes after them.", "values": {"electronic_permittivity": 3.15, "refractive_index": 1.77, "principal_refractive_indices": [1.76, 1.771, 1.792], "birefringence": 0.031, "reflectance_below_the_gap": 0.078, "electronic_polarisability_Å3_per_formula_unit": 16.9, "electronic_permittivity_tensor": [[3.1, 0, -0.02], [0, 3.14, 0], [-0.02, 0, 3.21]], "born_charges_e": [{"site": "Ca", "mean": 2.57, "tensor": [[2.6, 0, 0.36], [0, 2.87, 0], [0.42, 0, 2.23]]}, {"site": "Ge1", "mean": 4.04, "tensor": [[3.76, 0, -0.61], [0, 3.71, 0], [-0.63, 0, 4.64]]}, {"site": "Ge2", "mean": 3.6, "tensor": [[3.63, 0, -0.23], [0, 4.07, 0], [-0.22, 0, 3.09]]}, {"site": "Ge3", "mean": 3.51, "tensor": [[3.56, -0.39, 0.21], [-0.39, 3.28, 0.18], [0.16, 0.04, 3.68]]}, {"site": "O1", "mean": -1.93, "tensor": [[-1.94, 0, -1.07], [0, -1.46, 0], [-0.93, 0, -2.4]]}, {"site": "O2", "mean": -1.94, "tensor": [[-2.34, -0.2, 0.47], [-0.15, -1.79, 0.03], [0.38, -0.03, -1.69]]}, {"site": "O3", "mean": -1.9, "tensor": [[-1.81, 0.33, 0.17], [0.41, -2.0, -0.38], [0.2, -0.38, -1.87]]}, {"site": "O4", "mean": -1.94, "tensor": [[-1.95, 0.9, 0.14], [0.9, -2.38, -0.42], [0.11, -0.36, -1.48]]}, {"site": "O5", "mean": -1.87, "tensor": [[-1.47, -0.21, -0.21], [-0.25, -1.71, -0.36], [-0.17, -0.29, -2.42]]}]}, "structure": {"cell": {"a": 7.208, "b": 11.119, "c": 4.715, "beta": 116.13}, "sites": [["Ca", "2a", 0, 0, 0], ["Ge", "2a", 0, 0.6865, 0], ["Ge", "2b", 0, 0.5105, 0.5], ["Ge", "4c", 0.2249, 0.286, 0.3173], ["O", "2a", 0, 0.2295, 0], ["O", "4c", 0.1051, 0.8168, 0.8467], ["O", "4c", 0.1441, 0.5718, 0.8755], ["O", "4c", 0.2017, 0.4211, 0.4918], ["O", "4c", 0.2218, 0.6731, 0.4023]], "relaxed_in": "r²SCAN", "starting_structure": "a calculated one from the Open Quantum Materials Database"}, "ground_state": {"method": "r²SCAN", "program": "dft", "energy_above_hull_meV_per_atom": 27, "magnetic_order": "none"}, "notes_on_the_results": {"notes": ["The field's k-mesh was a little too coarse. So HSE06's response is corrected by two thirds of the change that r²SCAN shows from that mesh to a converged one, since HSE06's electronic permittivity changed by about that share in our tests. Uncorrected, the mean electronic permittivity is 3.13."]}, "run_times": {"this_property": ["HSE06 single point (14 atoms, 16 k-points): 14 s on 16 vCPUs (AMD EPYC).", "HSE06 DFPT permittivity and Born charges with their ground state (14 atoms, 16 k-points): 5.0 min on 16 vCPUs (AMD EPYC).", "r²SCAN DFPT permittivity and Born charges with their ground state (14 atoms, 16 k-points): 70 s on 4 vCPUs (AMD EPYC).", "r²SCAN DFPT permittivity and Born charges with their ground state (14 atoms, 60 k-points, further k-points of its own for the field's response): 13 s on 16 vCPUs (AMD EPYC).", "Together these used 91 vCPU-minutes."]}}